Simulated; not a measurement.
{"formula": "ThRh2Ge2", "space_group": "I4/mmm", "property": "electric field gradients and quadrupole couplings", "method": {"name": "r²SCAN", "program": "dft", "known_error": "In our tests on 74 crystals, 83 quadrupole couplings of various elements lay typically 10% from the measured ones, and within 25% four times in five, though small ones can be far off."}, "notes": ["The gradients are for atoms at rest. Vzz is the tensor's principal value of largest size. A coupling is the size of eQVzz/h, for the isotope's tabulated quadrupole moment Q (Stone, IAEA, INDC(NDS)-0833, 2021).", "Spin–orbit coupling is left out, which can move the gradients at and beside Th. In our tests it moved some heavy elements' by next to nothing, and Bi's in Bi₂Se₃ by over half.", "We haven't compared a gradient at Th with measurement, so the known error doesn't cover it.", "The remaining notes are on the crystal's structure and ground state.", "A real form can lie above another if it is made at high pressure or temperature. DFT can also misrank two forms, as r²SCAN puts rutile above anatase, and hcp Co above bcc."], "caution": "Some of these results are doubtful; see the notes after them.", "values": {"sites": {"Th": {"Vzz_1e21_V_per_m2": -11.4, "asymmetry": 0.0, "isotope": "229Th", "quadrupole_coupling_size_MHz": 854, "highest_NQR_line_MHz": 256}, "Rh": {"Vzz_1e21_V_per_m2": -2.94, "asymmetry": 0.0}, "Ge": {"Vzz_1e21_V_per_m2": 5.43, "asymmetry": 0.0, "Vzz_axis": "along c (towards a neighbouring Ge)", "isotope": "73Ge", "quadrupole_coupling_size_MHz": 25.7, "highest_NQR_line_MHz": 4.29}}}, "structure": {"cell": {"a": 4.176, "c": 10.388}, "sites": [["Th", "2a", 0, 0, 0], ["Rh", "4d", 0, 0.5, 0.25], ["Ge", "4e", 0, 0, 0.3777]], "relaxed_in": "r²SCAN", "starting_structure": "a calculated one from the Materials Project"}, "ground_state": {"method": "r²SCAN", "program": "dft", "energy_above_hull_meV_per_atom": 23, "magnetic_order": "none"}, "notes_on_the_results": {"notes": ["By Löwdin's projections, Ge's p orbital along the axis of Vzz holds 0.89 electrons, and the two across it 1.01 each on average. These counts move charge from anions to cations, so they compare only between sites with like neighbours, and to about 0.03 electron. In our tests an imbalance of under 0.2 electron followed the gradient poorly.", "At Th and Rh, a coarser mesh of k-points may change the gradient by up to a quarter, or by 0.04 × 10²¹ V/m² where it is small.", "The remaining notes are on the crystal's structure and ground state.", "The crystal lies 23 meV per atom above another structure of this formula, one built by analogy in space group P4/nmm."]}, "run_times": {"this_property": ["r²SCAN single point with electric field gradients, 2 runs (5 atoms): 18 s (2,025 k-points) and 30 s (4,608 k-points) on 4 vCPUs (AMD EPYC).", "r²SCAN single point (5 atoms, 972 k-points): 16 s on 4 vCPUs (AMD EPYC).", "Together these used 4.3 vCPU-minutes."]}}